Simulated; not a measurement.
{"formula": "K2Ce(PO4)2", "space_group": "P2_1/c", "property": "elastic stiffness", "method": {"name": "r²SCAN, from the stresses under strains of about 1% with the atoms relaxed, at 0 K", "program": "dft", "known_error": "In our tests of r²SCAN on semiconductors and insulators without moments, the bulk modulus was typically 6% from the measured one (167 crystals), and the shear modulus 4%, mostly too high (57)."}, "notes": ["The constants are the independent ones, in Voigt's notation, with x along a and y in the plane of a and b.", "The first three moduli are a polycrystal's, as Hill's means of Reuss's and Voigt's bounds, and they give the sound speeds and the Debye temperature. The hydrostatic bulk modulus is a single crystal's, in the limit of zero pressure. The minimum conductivity is Cahill's estimate of what vibrations alone would carry in the same solid fully disordered, at high temperature, and isn't the crystal's.", "An elastically stable crystal can still have unstable vibrations.", "The remaining notes are on the crystal's structure and ground state.", "The gap in r²SCAN is typically 20 to 30% too narrow, by our tests."], "caution": "The crystal's structure or ground state is in some doubt; see the notes after the results.", "structure": {"cell": {"a": 7.631, "b": 10.898, "c": 9.583, "beta": 117.09}, "sites": [["K", "4e", 0.1477, 0.1278, 0.0454], ["K", "4e", 0.3339, 0.1158, 0.4558], ["Ce", "4e", 0.2562, 0.6394, 0.2806], ["P", "4e", 0.0655, 0.6383, 0.8539], ["P", "4e", 0.4642, 0.6304, 0.6375], ["O", "4e", 0.0282, 0.0203, 0.7371], ["O", "4e", 0.0347, 0.2467, 0.2457], ["O", "4e", 0.0547, 0.6426, 0.0106], ["O", "4e", 0.2446, 0.6056, 0.5284], ["O", "4e", 0.2797, 0.6486, 0.8808], ["O", "4e", 0.4381, 0.0217, 0.7498], ["O", "4e", 0.4478, 0.1434, 0.9786], ["O", "4e", 0.4934, 0.7494, 0.7319]], "relaxed_in": "r²SCAN", "starting_structure": "a calculated one from the Materials Project"}, "values": {"bulk_modulus_GPa": 56.7, "shear_modulus_GPa": 36.1, "young_modulus_GPa": 89.3, "poisson_ratio": 0.24, "elastically_stable": true, "elastic_constants_GPa": {"C11": 86.8, "C12": 40.8, "C13": 27.5, "C22": 140, "C23": 27.8, "C33": 105, "C44": 31.4, "C55": 29.7, "C66": 46.5, "C15": 7.7, "C25": 5.1, "C35": -0.3, "C46": 2.9}, "density_g_per_cm3": 3.82, "hydrostatic_bulk_modulus_GPa": 55.3, "bulk_modulus_bounds_GPa": [55.3, 58.2], "shear_modulus_bounds_GPa": [34.9, 37.2], "universal_anisotropy_index": 0.38, "bulk_over_shear_modulus": 1.57, "young_moduli_along_x_y_z_GPa": [69.7, 118, 93.8], "linear_compressibilities_along_x_y_z_per_TPa": [8.0, 3.62, 6.49], "longitudinal_sound_speed_km_per_s": 5.24, "transverse_sound_speed_km_per_s": 3.07, "mean_sound_speed_km_per_s": 3.41, "debye_temperature_K": 424, "minimum_lattice_thermal_conductivity_W_per_m_K": 1.1}, "measured": ["The measured bulk modulus is 52 ± 2.5 GPa, by high-pressure x-ray diffraction, on a powder (Errandonea et al., Crystal Growth & Design, 2023).", "A bulk modulus that is fitted to volumes under pressure depends on how fast the fit lets it rise with pressure, and can be off by several per cent. At room temperature it also tends to lie below its value at 0 K.", "Measured: bulk modulus 52 GPa (monoclinic, high-pressure powder XRD)."], "ground_state": {"method": "r²SCAN", "program": "dft", "energy_above_hull_meV_per_atom": 0, "magnetic_order": "none"}, "notes_on_the_results": {"notes": ["The remaining notes are on the crystal's structure and ground state.", "Learned potentials relaxed some other structures of this formula and put them higher, and DFT didn't calculate them, so one may still be lower."]}, "run_times": {"this_property": ["r²SCAN relaxation in a fixed cell for the elastic constants, 9 runs (52 atoms, 36 k-points): from 18 s (3 steps) to 55 s (6 steps) on 16 vCPUs, summing to 6.5 min."]}}